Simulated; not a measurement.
{"formula": "BeS0.369Se0.631", "space_group": "F-43m", "property": "random alloy", "of": {"alloy": "BeS1-xSex", "x": 0.631}, "method": {"name": "r²SCAN on a special quasirandom cell of 130 atoms, at 0 K and without the entropy of mixing; the gap is HSE06's without spin–orbit coupling, self-consistent on one k-point, plus what a dense mesh adds in the end members, and with degenerate band edges averaged", "program": "The DFT code, and icet 4.0 for the arrangement", "known_error": "In our tests on 14 alloys of tetrahedral semiconductors, the gap (with spin–orbit coupling, where that was calculated) was on average 0.2 eV narrower than the measured one (mostly at low temperature); outside the nitrides the bowing was on average 0.1 eV off, and usually too small; and six alloys' interaction parameters lay on average 0.03 eV from those fitted to phase diagrams, usually above."}, "notes": ["The distances are means over each shared site's 4 nearest atoms.", "The formation energy is relative to hcp Be, orthorhombic S₈ and trigonal Se.", "Our list of phases has no other structure of this formula, so none was compared."], "structure": {"cell": {"a": 5.054}, "sites": [["Be", "4a", 0, 0, 0], [{"S": 0.369, "Se": 0.631}, "4c", 0.25, 0.25, 0.25]], "relaxed_in": "r²SCAN", "starting_structure": "one between the relaxed BeS and BeSe, both begun in the structure of BeS, which is a measured one from the Crystallography Open Database"}, "values": {"band_gap_eV": 3.6, "band_gap_with_spin_orbit_eV": 3.49, "gap_type": "indirect", "valence_top_at": "Γ", "conduction_bottom_at": "X", "bowing_at_this_x_eV": 0.48, "end_members_gaps_in_this_structure_eV": {"BeS": 4.09, "BeSe": 3.49}, "mixing_energy_meV_per_atom": 12.1, "interaction_parameter_eV_per_shared_site": 0.104, "formation_energy_eV_per_atom": -1.031, "density_g_per_cm3": 3.64, "volume_Å3_per_atom": 16.13, "volume_above_vegards_law_percent": 0.0, "mean_nearest_neighbour_distances_Å": {"Be–S": 2.13, "Be–Se": 2.22}}, "ground_state": {"method": "r²SCAN", "program": "dft", "energy_above_hull_meV_per_atom": 12}, "notes_on_the_results": {"notes": ["The gap with spin–orbit coupling is HSE06's, less the 0.11 eV that the coupling takes from r²SCAN's gap in this cell.", "The structure is the supercell's average, in BeS's symmetry, and the atoms lie up to 0.13 Å from its sites. A learned potential took the relaxation's first steps, and DFT finished it."]}, "run_times": {"this_property": ["r²SCAN single point, 6 runs (2 atoms): from 3 s (10×10×10 k-mesh) to 8 s (520 k-points) on 4 vCPUs, summing to 31 s.", "r²SCAN relaxation, 2 runs (2 atoms, 7×7×7 k-mesh): 3 s (2 steps) and 5 s (4 steps) on 4 vCPUs.", "r²SCAN relaxation (130 atoms, 2×2×2 k-mesh, 4 steps): 71 s on 16 vCPUs (AMD EPYC).", "r²SCAN single point with band energies, 9 runs (2 atoms): from 3 s (7×7×7 k-mesh, bands at 13 k-points) to 6 s (7×7×7 k-mesh, bands at 11 k-points) on 4 vCPUs, summing to 36 s.", "r²SCAN single point with band energies (130 atoms, 1 k-point, bands at 4 k-points): 25 s on 16 vCPUs (AMD EPYC).", "The learned potential PET-MAD, first guess at the structure, which DFT may not use (2 atoms): 12 s on 4 vCPUs (AMD EPYC).", "The learned potential PET-MAD, relaxations of the shaken end members, with the choice of their supercell (130 atoms): 83 s on 4 vCPUs (AMD EPYC).", "HSE06 single point with band energies, 4 runs (2 atoms, bands at 2 k-points): from 5 s (6×6×6 k-mesh) to 9 s (65 k-points) on 16 vCPUs, summing to 25 s.", "icet and the learned potential PET-MAD, search for a special quasirandom structure, and its relaxation to start DFT from (130 atoms): 75 s on 4 vCPUs (AMD EPYC).", "r²SCAN+SOC single point with band energies, 2 runs (2 atoms, 65 k-points, bands at 2 k-points): 4 to 5 s each on 4 vCPUs (AMD EPYC).", "r²SCAN+SOC single point with band energies (130 atoms, 1 k-point, bands at 2 k-points): 86 s on 16 vCPUs (AMD EPYC).", "HSE06 single point with unfolded bands (130 atoms, 1 k-point, bands at 2 k-points): 13 min on 16 vCPUs (AMD EPYC).", "Together these used 4.7 vCPU-hours.", "Its runs, timed or not, include those on its pure end members."]}}